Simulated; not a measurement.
{"formula": "GaPaI6", "space_group": "C2/m", "property": "orbital make-up of the electronic states", "method": {"name": "r²SCAN+rVV10, with Löwdin's projections of the states", "program": "our DFT code", "known_error": "In our tests on 61 crystals, our DFT code and VASP agreed within 0.05 eV on a centre and 1 point on a share nine times in ten, but another choice of orbitals often changes a share by 10 to 60% of itself, and typically moves a centre by 0.1 eV, or by 0.3 for an early metal's d and 0.7 for a metal's p."}, "notes": ["Our DFT code projects the states on free atoms' orbitals, made orthogonal by Löwdin's method, and our own script averages over energy, so counts and shares are approximate.", "A shell's centre is the mean energy of the middle 80% of its filled states, over all its element's atoms, and its marks are the means around their 10% and 90% points. Its count includes its share of the bonds, so a formally empty shell has one too.", "Energies are from the valence-band top, and states are counted down to −12 eV, or −17 for Ga 4s, Ga 4p, Pa 6d and I 5p. A shell may have gaps between its marks, so its centre is a mean and needn't be a level. Weight in a distant band can pull a mark far out, and the centre too.", "In reality the 5f states of Pa are much changed by spin–orbit coupling and by correlation, which are left out, so their figures are only a rough guide.", "The shares of the highest filled and the lowest empty state are means over any states that are degenerate with them. Those within 0.3 eV can differ, since a flatter band nearby can outweigh that state.", "The rest of the states lies in shells that aren't named, such as most elements' outer s, or in no orbital, as between the atoms. Most metals' empty p shells aren't projected on, so their neighbours' counts and shares take in part of that weight.", "The d shell of Pa is wide enough to take in part of the neighbours' states, so its weight in the filled states can be too high.", "These states are calculated without spin–orbit coupling, which would split I 5p.", "The remaining notes are on the crystal's structure and ground state.", "Few compounds of Pa have been made, so a missing competing phase is likelier than usual.", "Where empty 5f levels set the gap, that in r²SCAN+rVV10 can be far narrower than a hybrid functional's, and we haven't tested it against measurement.", "With spin–orbit coupling a gap in r²SCAN+rVV10 is usually too narrow, so it needn't be nearer the real one than the gap without."], "structure": {"cell": {"a": 7.638, "b": 12.467, "c": 7.537, "beta": 107.49}, "sites": [["Ga", "2a", 0, 0, 0], ["Pa", "2d", 0, 0.5, 0.5], ["I", "4i", 0.2504, 0, 0.7292], ["I", "8j", 0.2277, 0.3352, 0.7434]], "relaxed_in": "r²SCAN+rVV10", "starting_structure": "a calculated one from the Alexandria database"}, "values": {"filled_shells": {"Ga 4s": {"electrons_per_atom": 1.9, "centre_eV": -3.5, "lower_mark_eV": -5.6, "upper_mark_eV": -0.3}, "Ga 4p": {"electrons_per_atom": 1.2, "centre_eV": null, "lower_mark_eV": null, "upper_mark_eV": -1.9}, "Pa 6d": {"electrons_per_atom": 2.8, "centre_eV": null, "lower_mark_eV": null, "upper_mark_eV": -1.5}, "Pa 5f": {"electrons_per_atom": 1.7, "centre_eV": -1.49, "lower_mark_eV": -2.3, "upper_mark_eV": -0.4}, "I 5p": {"electrons_per_atom": 5.1, "centre_eV": -2.05, "lower_mark_eV": -3.4, "upper_mark_eV": -1.0}}, "shares_within_0.3_eV_of_the_valence_band_top_percent": {"I 5p": 44, "Ga 4s": 31, "Pa 5f": 19, "Pa 6d": 3, "the rest": 2}, "shares_within_0.3_eV_of_the_conduction_band_bottom_percent": {"Pa 5f": 93, "I 5p": 6, "Ga 4p": 1, "the rest": 1}, "shares_of_the_highest_filled_state_percent": {"I 5p": 42, "Ga 4s": 30, "Pa 5f": 26, "the rest": 2}, "shares_of_the_lowest_empty_state_percent": {"Pa 5f": 99}}, "ground_state": {"method": "r²SCAN+rVV10", "program": "our DFT code", "energy_above_hull_meV_per_atom": 29, "magnetic_order": "none"}, "notes_on_the_results": {"notes": ["Part of Ga 4p lies far down, among the s bands, which pull its lower mark down to −12.2 eV, and can pull its centre too, which comes out at −4.36 eV, so neither is given as a value.", "Part of Pa 6d lies far down, among the s bands, which pull its lower mark down to −12.3 eV, and can pull its centre too, which comes out at −3.88 eV, so neither is given as a value."]}, "run_times": {"this_property": ["Our DFT code, r²SCAN+rVV10 single point with density of states (8 atoms, 4×4×4 k-mesh, 648-point k-mesh for the density of states): 60 s on 16 vCPUs (Intel Xeon)."]}}